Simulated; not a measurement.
{"formula": "C14H13CoNO7", "space_group": "P-1", "property": "refractive index and optical absorption", "method": {"name": "r²SCAN+rVV10 by independent particles, moved to HSE06's gap, without excitons, local fields, phonons or spin–orbit coupling", "program": "dft", "known_error": "We have no test on magnets, and in our tests on 54 other crystals with direct gaps over 1.2 eV, it missed the refractive index measured below the gap by 3% on average."}, "notes": ["The onsets share the error of HSE06's gap. In our tests on 44 magnetic insulators of 3d metals, HSE06 missed the measured gap, mostly an edge of absorption, by 0.7 eV on average, and was usually too wide.", "Coordinates of k are in the reciprocal axes of the conventional cell.", "The remaining notes are on the crystal's structure and ground state.", "Without a U, the gap in r²SCAN+rVV10 of a compound with moments on an open d shell can be several times too narrow.", "r²SCAN+rVV10 can choose the wrong magnetic order, or give one to a crystal that really has none."], "caution": "Some of these results are doubtful; see the notes after them.", "values": {"refractive_index_at_long_wavelengths": 1.74, "electronic_permittivity": 3.03, "refractive_index_at_589_nm": 1.78, "refractive_index_at_589_nm_by_polarisation": {"at 35° from a": 1.66, "at 42° from c": 1.79, "at 50° from b": 1.88}, "birefringence_at_long_wavelengths": 0.196, "birefringence_at_589_nm": 0.215, "abbe_number": 27, "onset_of_direct_absorption_at_1_per_μm_eV": 3.28, "onset_above_band_gap_eV": 0.22, "onset_of_direct_absorption_at_10_per_μm_eV": 4.9, "direct_absorption_at_589_nm_per_μm": 0, "efficiency_of_an_ideal_solar_cell_0.5_μm_thick_by_direct_absorption_percent": 1.7}, "structure": {"cell": {"a": 4.633, "b": 9.687, "c": 14.812, "alpha": 100.91, "beta": 92.53, "gamma": 95.93}, "sites": [["N", "2i", 0.1142, 0.2894, 0.2683], ["H", "2i", 0.0733, 0.1313, 0.5241], ["H", "2i", 0.0509, 0.4031, 0.6121], ["H", "2i", 0.2137, 0.9329, 0.4307], ["H", "2i", 0.1924, 0.9215, 0.885], ["H", "2i", 0.2592, 0.4968, 0.2643], ["H", "2i", 0.2521, 0.3664, 0.9033], ["H", "2i", 0.3152, 0.7332, 0.3206], ["H", "2i", 0.3519, 0.1365, 0.1994], ["H", "2i", 0.3839, 0.5753, 0.5454], ["H", "2i", 0.4199, 0.9357, 0.0428], ["H", "2i", 0.4688, 0.3925, 0.0632], ["H", "2i", 0.4988, 0.3146, 0.2032], ["H", "2i", 0.5125, 0.7324, 0.4105], ["Co", "2i", 0.2366, 0.1184, 0.6948], ["C", "2i", 0.0557, 0.8119, 0.695], ["C", "2i", 0.1145, 0.4302, 0.2975], ["C", "2i", 0.0557, 0.5163, 0.6343], ["C", "2i", 0.0958, 0.7876, 0.079], ["C", "2i", 0.1009, 0.8546, 0.9302], ["C", "2i", 0.1516, 0.2375, 0.0995], ["C", "2i", 0.1525, 0.3068, 0.951], ["C", "2i", 0.2244, 0.8092, 0.1754], ["C", "2i", 0.2248, 0.8649, 0.0182], ["C", "2i", 0.2723, 0.3208, 0.0403], ["C", "2i", 0.2449, 0.7569, 0.6262], ["C", "2i", 0.2382, 0.6124, 0.5976], ["C", "2i", 0.2994, 0.2415, 0.1926], ["C", "2i", 0.4564, 0.8505, 0.585], ["O", "2i", 0.0353, 0.8662, 0.4205], ["O", "2i", 0.0287, 0.9388, 0.7263], ["O", "2i", 0.0691, 0.7653, 0.2356], ["O", "2i", 0.3735, 0.2085, 0.4699], ["O", "2i", 0.4814, 0.8681, 0.1913], ["O", "2i", 0.4614, 0.984, 0.6061], ["O", "2i", 0.508, 0.7144, 0.3431]], "relaxed_in": "r²SCAN+rVV10", "starting_structure": "a measured one from the Crystallography Open Database"}, "ground_state": {"method": "r²SCAN+rVV10", "program": "dft", "energy_above_hull_meV_per_atom": 160, "magnetic_order": "ferromagnetic", "kind_of_order_is_decided_in_this_method": false}, "notes_on_the_results": {"notes": ["Every transition is moved up by 1.88 eV, which makes the least direct gap 3.14 eV, as in HSE06. The band gap in HSE06 is 3.06 eV, and without phonons nothing is absorbed between the two.", "The transition across r²SCAN+rVV10's least direct gap, at the zone-boundary point k = (0, 0, 0.5), is weak: its Kane energy 2|p|²/m is 0.01 eV, as a mean over polarisations. That is summed over the 2 transitions within about 0.03 eV of the lowest. No transition at that point up to 3.0 eV higher has a mean Kane energy of 1 eV.", "Some polarisation reaches 1 per μm at 3.16 eV, and each has done so by 4.22 eV. But they don't all reach it at once until 4.93 eV.", "Up to 10 eV, the mean ε₂, smoothed by 0.1 eV, has peaks of 0.22 at 4.2 eV, 1.5 at 5.2 eV, 3.9 at 6.9 eV and 1.7 at 8.5 eV.", "Sunlight (AM1.5G) offers 1.6 mA/cm² above the band gap of 3.06 eV, of which a film 500 nm thick on a mirror, with no reflection at its front, absorbs 0.7 by direct transitions. With only the radiative loss of a perfect absorber with that gap, a film's efficiency would be 1.7%. That is as uncertain as the absorption near the edge.", "The shift exceeds the gap that it corrects, so the strength of the absorption near the edge is uncertain. Where that absorption is strong, the index is uncertain too, even at long wavelengths. In a magnet one shift for all transitions is crude, and those within an ion's own shell, which colour many such crystals, are missing. Local fields would lower the index and the absorption most for light polarised perpendicular to its chains.", "The remaining notes are on the crystal's structure and ground state.", "The magnetic order is undecided, since the lowest states are too close to rank with confidence."]}, "run_times": {"this_property": ["HSE06 single point with band energies (72 atoms, 18 k-points, bands at 6 k-points, spin-polarised): 2.5 min on 32 vCPUs (AMD EPYC).", "r²SCAN+rVV10 single point with independent-particle optics (72 atoms, 96 k-points, 310 bands, k·p interpolation between the k-points, spin-polarised): 5.9 min on 16 vCPUs (AMD EPYC).", "r²SCAN+rVV10 single point with independent-particle optics (72 atoms, 96 k-points, 1 k-point for the optics, 95 empty bands, spin-polarised): 8.0 min on 16 vCPUs (AMD EPYC).", "Together these used 5.0 vCPU-hours."]}}